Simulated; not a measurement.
{"formula": "Mg6Ag3Zn", "space_group": "P2_1/m", "property": "orbital make-up of the electronic states", "method": {"name": "r²SCAN, with Löwdin's projections of the states", "program": "our DFT code", "known_error": "In our tests on 61 crystals, our DFT code and VASP agreed within 0.05 eV on a centre and 1 point on a share nine times in ten, but another choice of orbitals often changes a share by 10 to 60% of itself, and typically moves a centre by 0.1 eV, or by 0.3 for an early metal's d and 0.7 for a metal's p."}, "notes": ["Our DFT code projects the states on free atoms' orbitals, made orthogonal by Löwdin's method, and our own script averages over energy, so counts and shares are approximate.", "A shell's centre is the mean energy of the middle 80% of its filled states, over all its element's atoms, and its marks are the means around their 10% and 90% points. Its count includes its share of the bonds, so a formally empty shell has one too.", "In our tests against measurement (in arXiv:1505.05245 and arXiv:2007.11150), r²SCAN put the d states of Zn and Cd 1.6 to 3.2 eV too high.", "Energies are from the Fermi level, and states are counted down to −12 eV, or −17 for Zn 3d. A shell may have gaps between its marks, so its centre is a mean and needn't be a level. Weight in a distant band can pull a mark far out, and the centre too.", "Densities of states are of both spins, and are converged to about 5%, except beside narrow peaks and in dips. Those at the Fermi level are averaged over about 0.1 eV, so beside a steep edge they take in its tail."], "caution": "Some of these results are doubtful; see the notes after them.", "structure": {"cell": {"a": 8.169, "b": 4.721, "c": 10.017, "beta": 105.94}, "sites": [["Mg", "2e", 0.038, 0.25, 0.4059], ["Mg", "2e", 0.2529, 0.25, -0.0074], ["Mg", "2e", 0.3484, 0.25, 0.3018], ["Mg", "2e", 0.4329, 0.25, 0.6057], ["Mg", "2e", 0.6578, 0.25, 0.1957], ["Mg", "2e", 0.8613, 0.25, 0.81], ["Ag", "2e", 0.1432, 0.25, 0.7018], ["Ag", "2e", 0.7385, 0.25, 0.5114], ["Ag", "2e", 0.9595, 0.25, 0.1061], ["Zn", "2e", 0.5559, 0.25, 0.8934]], "relaxed_in": "r²SCAN", "starting_structure": "a calculated one from the Alexandria database"}, "values": {"filled_shells": {"Ag 4d": {"electrons_per_atom": 9.9, "centre_eV": -5.47, "lower_mark_eV": -6.0, "upper_mark_eV": -4.9}, "Zn 3d": {"electrons_per_atom": 10.0, "centre_eV": -7.6, "lower_mark_eV": -7.7, "upper_mark_eV": -7.5}}, "states_at_the_fermi_level_per_eV_per_atom": 0.27, "mean_states_per_eV_per_atom_in_ranges_from_the_fermi_level": {"−1.5 to 0 eV": 0.3, "−0.3 to 0 eV": 0.29, "0 to 0.3 eV": 0.26, "0 to 1.5 eV": 0.27}, "shares_at_the_fermi_level_percent": {"Ag 4d": 2, "the rest": 97}, "states_at_the_fermi_level_per_eV_per_atom_of_its_element": {"Ag 4d": 0.022, "Zn 3d": 0.003}}, "ground_state": {"method": "r²SCAN", "program": "our DFT code", "energy_above_hull_meV_per_atom": 27, "magnetic_order": "none"}, "notes_on_the_results": {"notes": ["Within 1.5 eV of the Fermi level the density of states, per eV and atom and averaged over about 0.1 eV, is highest (0.36) at −1.45 eV. Within 1.5 eV of the Fermi level it is lowest (0.25) at +0.55 eV.", "The rest of the states lies in shells that aren't named, such as most elements' outer s, or in no orbital, as between the atoms. At the Fermi level it is so large that the named shells are a poor description. Most metals' empty p shells aren't projected on, so their neighbours' counts and shares take in part of that weight."]}, "run_times": {"this_property": ["Our DFT code, r²SCAN single point with density of states (20 atoms, 160 k-points, 882-point k-mesh for the density of states): 2.0 min on 16 vCPUs (Intel Xeon)."]}}